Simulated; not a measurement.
{"formula": "Cu0.254Pt0.746", "space_group": "Fm-3m", "property": "random alloy", "of": {"alloy": "Cu1-xPtx", "x": 0.746}, "method": {"name": "r²SCAN on a special quasirandom cell of 63 atoms, at 0 K and without the entropy of mixing", "program": "The DFT code, and icet 4.0 for the arrangement", "known_error": "In our tests on six alloys of two metals, the mixing energy missed the measured or fitted one by 17 meV per atom on average, and by 48 in Cu–Au."}, "notes": ["Neither end member was found to have moments, and the cell was calculated without spin.", "The distances are means over each shared site's 12 nearest atoms.", "The formation energy is relative to fcc Pt and fcc Cu.", "Our list of phases has no other structure of this formula, so none was compared."], "structure": {"cell": {"a": 3.867}, "sites": [[{"Cu": 0.254, "Pt": 0.746}, "4a", 0, 0, 0]], "relaxed_in": "r²SCAN", "starting_structure": "one between the relaxed Cu and Pt, both begun in the structure of Cu, which is a measured one from the Crystallography Open Database"}, "values": {"mixing_energy_meV_per_atom": -92.1, "interaction_parameter_eV_per_shared_site": -0.486, "formation_energy_eV_per_atom": -0.092, "density_g_per_cm3": 18.56, "volume_Å3_per_atom": 14.46, "volume_above_vegards_law_percent": 1.5, "mean_nearest_neighbour_distances_Å": {"Cu–Cu": 2.7, "Cu–Pt": 2.71, "Pt–Pt": 2.75}}, "ground_state": {"method": "r²SCAN", "program": "dft", "energy_above_hull_meV_per_atom": 51}, "notes_on_the_results": {"notes": ["Among measured and predicted phases the hull is of Pt3Cu (Cmmm) and PtCu (R-3m), and lies 143 meV per atom below the end members in this structure, from which the mixing energy is taken.", "The mixing energy takes the end members on the cell's own k-points, and would be −92.0 meV per atom with them on their usual meshes. In our tests on small cells of metals, the k-points left errors of up to 4 meV per atom in the mixing energy.", "The structure is the supercell's average, in Cu's symmetry, and the atoms lie up to 0.12 Å from its sites. A learned potential took the relaxation's first steps, and DFT finished it."]}, "run_times": {"this_property": ["r²SCAN single point, 12 runs: from 1 s (1 atom, 9×9×9 k-mesh, spin-polarised) to 18 s (2 atoms, 1,728 k-points, spin-polarised, light settings) on 4 vCPUs, summing to 81 s.", "r²SCAN single point (63 atoms, 120 k-points): 43 min on 16 vCPUs (AMD EPYC).", "r²SCAN relaxation, 6 runs (1 atom): from 2 s (13×13×13 k-mesh, 2 steps) to 6 s (24×24×24 k-mesh, 4 steps) on 4 vCPUs (Intel Xeon), summing to 26 s.", "r²SCAN relaxation (63 atoms, 48 k-points, 5 steps): 30 min on 16 vCPUs (AMD EPYC).", "r²SCAN single point with band energies, 2 runs (1 atom): 2 s (16×16×16 k-mesh, bands at 515 k-points) and 2 s (14×14×14 k-mesh, bands at 376 k-points) on 4 vCPUs (Intel Xeon).", "The learned potential PET-MAD, first guess at the structure, which DFT may not use (1 atom): 13 s on 4 vCPUs (AMD EPYC).", "The learned potential PET-MAD, relaxations of the shaken end members, with the choice of their supercell (63 atoms): 49 s on 4 vCPUs (AMD EPYC).", "icet and the learned potential PET-MAD, search for a special quasirandom structure, and its relaxation to start DFT from (63 atoms): 48 s on 4 vCPUs (AMD EPYC).", "Together these used 20 vCPU-hours.", "Its runs, timed or not, include those on its pure end members."]}}